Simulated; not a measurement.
{"formula": "K3Er3ZrS8", "space_group": "R-3m", "property": "electric field gradients and quadrupole couplings", "method": {"name": "r²SCAN+rVV10", "program": "our DFT code", "known_error": "In our tests on 74 crystals, 83 quadrupole couplings of various elements lay typically 10% from the measured ones, and within 25% four times in five, though small ones can be far off."}, "notes": ["The gradients are for atoms at rest. Vzz is the tensor's principal value of largest size. A coupling is the size of eQVzz/h, for the isotope's tabulated quadrupole moment Q (Stone, IAEA, INDC(NDS)-0833, 2021). A site's number counts its element's sites in the structure's order.", "Any hyperfine field from the 4f moments of Er is left out.", "The remaining notes are on the crystal's structure and ground state.", "Er is calculated as trivalent, with its 4f electrons held in the core, so their moment and levels are left out. Its PAW file is pslibrary's, regenerated with an added f projector that was set by agreement with VASP.", "The gap in r²SCAN+rVV10 is usually too narrow, but the 4f levels that are left out, above all Pr's and Tb's, can really lie inside a wide gap, and make the real one narrower still."], "values": {"sites": {"K": {"Vzz_1e21_V_per_m2": -2.12, "asymmetry": 0.32, "Vzz_axis": "along c", "isotope": "39K", "quadrupole_coupling_size_MHz": 3.09, "highest_NQR_line_MHz": 1.57}, "Er": {"Vzz_1e21_V_per_m2": null}, "Zr": {"Vzz_1e21_V_per_m2": 1.13, "asymmetry": 0.0, "isotope": "91Zr", "quadrupole_coupling_size_MHz": 4.83, "highest_NQR_line_MHz": 1.45}, "S1": {"Vzz_1e21_V_per_m2": 0.69, "asymmetry": 0.0, "isotope": "33S", "quadrupole_coupling_size_MHz": 1.16, "highest_NQR_line_MHz": 0.58}, "S2": {"Vzz_1e21_V_per_m2": 1.43, "asymmetry": 0.27, "isotope": "33S", "quadrupole_coupling_size_MHz": 2.41, "highest_NQR_line_MHz": 1.22}}}, "structure": {"cell": {"a": 7.804, "c": 22.124}, "sites": [["K", "9d", 0.5, 0, 0.5], ["Er", "9e", 0.5, 0, 0], ["Zr", "3a", 0, 0, 0], ["S", "6c", 0, 0, 0.2662], ["S", "18h", 0.1601, 0.8399, 0.0651]], "relaxed_in": "r²SCAN+rVV10", "starting_structure": "a calculated one from the Alexandria database"}, "ground_state": {"method": "r²SCAN+rVV10", "program": "our DFT code", "energy_above_hull_meV_per_atom": 0, "magnetic_order_without_4f_moments": "none"}, "notes_on_the_results": {"notes": ["In 10²¹ V/m², Vzz comes out as +4.5 (asymmetry 0.30) at Er. That isn't given as a value, since the 4f electrons are frozen as a round shell, which leaves out their own gradient."]}, "run_times": {"this_property": ["Our DFT code, r²SCAN+rVV10 single point with electric field gradients (15 atoms, 100 k-points): 14 s on 4 vCPUs (AMD EPYC)."]}}